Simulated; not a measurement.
{"formula": "LuCu3S3", "space_group": "R-3", "property": "relaxed structure and formation energy", "method": {"name": "r²SCAN", "program": "dft", "known_error": "On compounds other than oxides and halides in our tests, it missed measured formation enthalpies by 0.06 eV per atom and volumes by 1.6% on average. Its competing phases and elements may have used any of our builds. Put on one zero, their energies agreed within 0.13 meV per atom in nine of ten, but about one magnetic run in fifty ended in another state."}, "notes": ["A learned potential took the relaxation's first steps, and DFT finished it. No distortion of lower symmetry was looked for, except any that an order of spins or orbitals brings, so the crystal may be unstable against one.", "The hull is built from a list of measured and predicted phases of these elements, in the same method. Most of those were relaxed by a learned potential and then loosely by DFT, which in a few left the potential's cell as it was.", "In our tests the cohesive energies of 22 transition metals missed by 0.4 eV per atom on average, and a compound carries its elements' errors in proportion.", "The formation energy is relative to hcp Lu (ferromagnetic in r²SCAN, unlike the real metal; the moments lower that metal by about 25 meV per Lu atom), fcc Cu and orthorhombic S₈.", "The relaxed crystal is itself among the listed phases, one from the Materials Project.", "r²SCAN puts Cu's and Ag's filled d levels too high, so such a compound's gap is typically 0.6 to 1.1 eV too narrow, and can close."], "values": {"formation_energy_eV_per_atom": -0.977, "energy_above_hull_meV_per_atom": 8, "cohesive_energy_eV_per_atom": 4.53, "band_gap_eV": 1.7, "gap_is_direct": true, "least_direct_gap_eV": 1.7, "density_g_per_cm3": 6.46, "volume_Å3_per_atom": 16.96, "magnetic_order": "none", "dimensions_of_bonding": 3, "is_polar": false, "nearest_neighbours_Å": {"Cu–S": 2.3, "Lu–S": 2.69}, "neighbours": {"Lu": "6 S at 2.69 Å and 6 Cu (3 at 3.20 and 3 at 3.21 Å) [LuS₆ octahedron]", "Cu": "4 S at 2.30 to 2.40 Å, 3 Cu (2 at 2.72 and 1 at 2.75 Å) and 2 Lu at 3.20 and 3.21 Å [CuS₄ tetrahedron]", "S": "4 Cu at 2.30 to 2.40 Å and 2 Lu at 2.69 Å"}, "shortest_distances_of_other_pairs_Å": {"Lu–Lu": 3.82}, "lowest_mixture_of_other_formulas": [{"formula": "LuCuS2", "space_group": "P3m1", "share_of_atoms": 0.571, "formation_energy_eV_per_atom": -1.557, "structure_is_from": "the Materials Project"}, {"formula": "Cu3S2", "space_group": "P-42_1m", "share_of_atoms": 0.357, "formation_energy_eV_per_atom": -0.267, "structure_is_by_analogy": true}, {"formula": "Cu", "share_of_atoms": 0.071}], "energy_above_that_mixture_meV_per_atom": 8}, "measured": ["Measured on Cu3LuS3 (trigonal, P-3): band gap 1.5 eV (thermal gap from conductivity).", "Measured on Cu3LuS3 (trigonal, P-3): density 6.44 g/cm³ (direct density measurement).", "Measured on Cu3LuS3 (trigonal, P-3): density 6.4 g/cm³ (X-ray density)."], "structure": {"cell": {"a": 6.612, "c": 18.821}, "sites": [["Lu", "6c", 0, 0, 0.1663], ["Cu", "18f", 0, 0.3374, 0.376], ["S", "18f", 0.0013, 0.6691, 0.7513]], "relaxed_in": "r²SCAN", "before_relaxation": {"source": "a calculated one from the Materials Project", "space_group": "R-3", "cell": {"a": 6.602, "c": 18.767}, "sites": [["Lu", "6c", 0, 0, 0.1664], ["Cu", "18f", 0, 0.3388, 0.3763], ["S", "18f", 0.0007, 0.6685, 0.7515]]}}, "notes_on_the_results": {"notes": ["Through its 6 S, Lu shares edges with 3 Lu and 6 Cu, and corners with 12 Cu. Through its 4 S, Cu shares edges with 2 Lu and 3 Cu, and corners with 4 Lu and 6 Cu (Cu–S–Cu 109 to 110°).", "Only estimates put some other structures of this formula higher, so one may still be lower. They rest partly on a stored DFT result in the DFT code's r²SCAN+rVV10, shifted by a fit to the scale of the DFT code's r²SCAN, and partly on a structure that a learned potential relaxed, and DFT didn't. The nearest are in space groups P-31m and P-3m1, and are estimated to lie about 10 and 155 meV per atom higher.", "No moments survive from a start with parallel spins.", "The band gap is direct, at Γ."]}, "run_times": {"relaxation_and_ground_state": ["r²SCAN single point (14 atoms, 50 k-points, spin-polarised): 7 s on 4 vCPUs (Intel Xeon 6975P-C).", "r²SCAN single point (14 atoms, 196 k-points): 5 s on 16 vCPUs (AMD EPYC).", "r²SCAN relaxation (14 atoms, 50 k-points, 5 steps): 3 s on one H100 GPU.", "r²SCAN single point with band energies, 2 runs (14 atoms, 50 k-points): 13 s (bands at 63 k-points) and 27 s (bands at 3 k-points) on 4 vCPUs.", "Together these used 4.5 vCPU-minutes and 3 s of an H100."]}}